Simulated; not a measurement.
{"property": "binding energies and charge levels of a defect pair", "host": "wurtzite GaN", "formula": "GaN", "space_group": "P6_3mc", "defect": "In on a site of Ga next to Mn on a site of Ga", "symbol": "In_Ga–Mn_Ga", "method": "The defects' values and the gaps are calculated by DFT, and not measured. The main ones are the hybrid HSE06's, with r²SCAN's beside them where those were obtained. The program is the DFT code, a plane-wave PAW code, at 420 eV, with one mean-value k-point in each supercell. In every functional the cell is held at r²SCAN's lattice, and the host's sites and the distances between them are r²SCAN's. At each charge r²SCAN relaxed many starts in the small cell (sites, bonds made or broken, spins and random moves), and the best of those in the main cell. HSE06 then relaxed the best few at the charges that might be stable, with further starts where a carrier might settle on one atom. Charged cells have Kumagai and Oba's correction (Phys. Rev. B 89, 195205), by our own code, with the static permittivity. Band edges are the perfect crystal's in the same functional, a hybrid's from a coarse mesh plus r²SCAN's change to a fine one, and they aren't shifted to the measured gap. As a check of the size, r²SCAN's lowest structures were relaxed again in the large cell. There is no spin–orbit coupling, dispersion term or vibrational energy. Each run's spin is collinear and fixed. Open shells with no net spin were tried only on dangling bonds in a covalent crystal, or where some moments had turned over by themselves. Holes on separate anions were mostly tried only with parallel spins, so their net spin is undecided.", "known_error": "Against 60 measured levels of pairs, most of them in Si and none a deep one in an oxide, this method's HSE06 missed by 0.09 eV on average and by at most 0.42, so close levels or spins may be in the wrong order, and 14 of the 60 came out metastable or at or beyond a band's edge. Against 18 measured binding energies HSE06 missed by 0.21 eV on average and by at most 0.74, nearly always binding too strongly. Other functionals' values weren't checked against measurements. Levels in wide-gap oxides and nitrides are probably less sure, since they move with the share of exact exchange. The large cell moved about 95% of r²SCAN's levels and bindings by 0.09 eV or less, though it tends to move a layered host's further. Searching 61 defects again, with three times the random moves, found a lower state in HSE06 for 5 of them, by 0.2 to 0.5 eV, and at 7 of 183 stable charges.", "definitions": "The two parts are nearest neighbours of their kinds of site, and an interstitial lies beside its partner or on an atom beside it. A binding energy is the separate parts' energy less the pair's, so it's positive where they attract. At a fixed charge the parts share it in the cheapest way that their counted states allow, which may leave a hole (h⁺) or an electron (e⁻) to the crystal. At a given Fermi level each has its own stable charge, and electrons come and go at that level. A neutral defect is the lowest of its neutral state and its charged ones with their carriers given to the crystal, at the band's edge or self-trapped. Each charge has the lowest sites, shape and spin that were found for it, so a level may join states on unlike sites. Levels are thermodynamic. Stable charges, structures and unlabelled values are HSE06's. A level at or just beyond an edge is of a localised state, and may lie inside the real gap, above all where HSE06's is too narrow. Another functional's values are for the same charges, from its own valence band, and may lie outside its own gap. They're left out where no such state was obtained in it, or its lowest isn't counted. A state isn't counted if a carrier has over 30% of its weight spread on the far half of the atoms, so shallow, hydrogen-like levels are missing, and such a donor or acceptor shows as charged across the gap. Nor is one in which the host breaks down at an extreme charge, by joining its anions with more holes than the parts bring or by further atoms leaving their sites, though most that have a milder charge's shape do count, as do most pairs with v_O at +2. Such states weren't searched in full. A state's energy is its cell's less the perfect cell's, with its electrons exchanged at the valence band's top and no reservoir for its atoms. Its nearest atoms are in Å from its middle. An atom's moment is the spin in its share of the cell, which can be a neighbour's dangling bond's. A small v is a vacancy.", "notes_with_values_in_HSE06_unless_they_name_another_method": [], "band_gap_eV": {"HSE06": 3.2, "r2SCAN": 2.35}, "binding_energies": {"at_fixed_charge": [{"reaction": "In_Ga(0) + Mn_Ga(+2) → In_Ga–Mn_Ga(+2)", "binding_eV": {"HSE06": 0.11, "r2SCAN": 0.12, "r2SCAN_in_the_large_cell": 0.1}}, {"reaction": "In_Ga(0) + Mn_Ga(+1) → In_Ga–Mn_Ga(+1)", "binding_eV": {"HSE06": 0.13, "r2SCAN": 0.12, "r2SCAN_in_the_large_cell": 0.12}}, {"reaction": "In_Ga(0) + Mn_Ga(0) → In_Ga–Mn_Ga(0)", "binding_eV": {"HSE06": 0.13, "r2SCAN": 0.13, "r2SCAN_in_the_large_cell": 0.13}}, {"reaction": "In_Ga(0) + Mn_Ga(-1) → In_Ga–Mn_Ga(-1)", "binding_eV": {"HSE06": -0.02, "r2SCAN": -0.02, "r2SCAN_in_the_large_cell": -0.01}}], "by_fermi_level_in_HSE06": [{"fermi_level": "the valence band's top", "reaction": "In_Ga(0) + Mn_Ga(+2) → In_Ga–Mn_Ga(+2)", "binding_eV": {"HSE06": 0.11}}, {"fermi_level": "mid-gap", "reaction": "In_Ga(0) + Mn_Ga(0) → In_Ga–Mn_Ga(0)", "binding_eV": {"HSE06": 0.13}}, {"fermi_level": "the conduction band's bottom", "reaction": "In_Ga(0) + Mn_Ga(-1) → In_Ga–Mn_Ga(-1)", "binding_eV": {"HSE06": -0.02}}], "between_neutral_defects_in_HSE06": {"binding_eV": {"HSE06": 0.13}, "with_their_carriers_in_the_crystal": []}}, "stable_charges_in_HSE06": [2, 1, 0, -1], "charge_transition_levels": [{"transition": "(+2/+1)", "above_valence_band_eV": {"HSE06": 0.42, "r2SCAN": 0.38, "r2SCAN_in_the_large_cell": 0.38}, "below_conduction_band_in_HSE06_eV": 2.77}, {"transition": "(+1/0)", "above_valence_band_eV": {"HSE06": 0.86, "r2SCAN": 0.8, "r2SCAN_in_the_large_cell": 0.79}, "below_conduction_band_in_HSE06_eV": 2.34}, {"transition": "(0/-1)", "above_valence_band_eV": {"HSE06": 1.75, "r2SCAN": 1.56, "r2SCAN_in_the_large_cell": 1.56}, "below_conduction_band_in_HSE06_eV": 1.45}], "parts_alone": {"In_Ga": {"stable_charges_in_HSE06": [0], "charge_transition_levels": []}, "Mn_Ga": {"stable_charges_in_HSE06": [2, 1, 0, -1], "charge_transition_levels": [{"transition": "(+2/+1)", "above_valence_band_eV": {"HSE06": 0.44, "r2SCAN": 0.38, "r2SCAN_in_the_large_cell": 0.4}, "below_conduction_band_in_HSE06_eV": 2.76}, {"transition": "(+1/0)", "above_valence_band_eV": {"HSE06": 0.86, "r2SCAN": 0.81, "r2SCAN_in_the_large_cell": 0.8}, "below_conduction_band_in_HSE06_eV": 2.34}, {"transition": "(0/-1)", "above_valence_band_eV": {"HSE06": 1.6, "r2SCAN": 1.42, "r2SCAN_in_the_large_cell": 1.41}, "below_conduction_band_in_HSE06_eV": 1.6}]}}, "states": [{"method": "HSE06", "charge": 4, "stable_for_fermi_levels_eV": null, "net_spin_μB": 0, "structure": "One In lies on a 4-fold site of Ga, with 4 N at 2.06 to 2.25 Å. One Mn lies on a 4-fold site of Ga, with 4 N at 1.68 to 1.71 Å. Those two atoms are 3.28 Å apart.", "energy_eV": {"HSE06": -1928.154}, "of_which_Kumagai_Oba_correction_eV": 2.711}, {"method": "HSE06", "charge": 2, "stable_for_fermi_levels_eV": [0.0, 0.42], "net_spin_μB": 2, "structure": "One In lies on a 4-fold site of Ga, with 4 N at 2.08 to 2.18 Å. One Mn lies on a 4-fold site of Ga, with 4 N at 1.78 to 1.82 Å. Those two atoms are 3.24 Å apart. Its largest moments, in μB, are 2.16 on Mn.", "energy_eV": {"HSE06": -1930.944}, "of_which_Kumagai_Oba_correction_eV": 0.784, "nearest_atoms": ["In -0.80 -1.41 0.01", "Mn 0.80 1.41 -0.01", "N -0.69 0.67 -0.64", "N 0.80 3.11 -0.59", "N 2.26 0.52 -0.59", "N 0.78 1.38 1.81", "N -2.52 -2.36 -0.69", "N 0.91 -2.38 -0.69", "N -0.81 -1.38 2.10"]}, {"method": "HSE06", "charge": 1, "stable_for_fermi_levels_eV": [0.42, 0.86], "net_spin_μB": 3, "structure": "One In lies on a 4-fold site of Ga, with 4 N at 2.09 to 2.16 Å. One Mn lies on a 4-fold site of Ga, with 4 N at 1.86 to 1.93 Å. Those two atoms are 3.21 Å apart. Its largest moments, in μB, are 3.04 on Mn.", "energy_eV": {"HSE06": -1930.519}, "of_which_Kumagai_Oba_correction_eV": 0.239, "nearest_atoms": ["In -1.60 0.00 0.01", "Mn 1.60 0.00 -0.01", "N 0.18 -1.02 -0.64", "N 3.11 -0.95 -0.60", "N 1.56 0.02 1.87", "N 1.55 1.84 -0.58", "N -1.62 1.98 -0.67", "N -3.32 -0.99 -0.67", "N -1.62 -0.01 2.11"]}, {"method": "HSE06", "charge": 0, "stable_for_fermi_levels_eV": [0.86, 1.75], "net_spin_μB": 4, "structure": "One In lies on a 4-fold site of Ga, with 4 N at 2.10 to 2.13 Å. One Mn lies on a 4-fold site of Ga, with 4 N at 1.92 to 2.03 Å. Those two atoms are 3.18 Å apart. Its largest moments, in μB, are 3.76 on Mn.", "energy_eV": {"HSE06": -1929.658}, "of_which_Kumagai_Oba_correction_eV": 0, "nearest_atoms": ["In -0.80 -0.46 1.29", "Mn 0.80 0.46 -1.29", "N 0.95 0.55 0.62", "N 2.39 -0.54 -1.87", "N 0.73 2.34 -1.88", "N -0.87 -0.50 -1.91", "N -0.83 -2.46 0.64", "N -2.54 0.51 0.64", "N -0.82 -0.48 3.41"]}, {"method": "HSE06", "charge": -1, "stable_for_fermi_levels_eV": [1.75, 3.2], "net_spin_μB": 5, "structure": "One In lies on a 4-fold site of Ga, with 4 N at 2.08 to 2.11 Å. One Mn lies on a 4-fold site of Ga, with 4 N at 2.06 to 2.07 Å. Those two atoms are 3.21 Å apart. Its largest moments, in μB, are 4.52 on Mn.", "energy_eV": {"HSE06": -1927.911}, "of_which_Kumagai_Oba_correction_eV": 0.082, "nearest_atoms": ["In 0.81 -0.46 -1.31", "Mn -0.81 0.46 1.31", "N 0.91 -0.53 0.77", "N -0.78 0.45 3.37", "N -2.48 -0.53 0.59", "N -0.78 2.41 0.59", "N -0.91 0.53 -2.01", "N 2.54 0.52 -2.01", "N 0.81 -2.46 -2.01"]}], "search": {"charges_tried": [-2, -1, 0, 1, 2, 3, 4], "r2SCAN_relaxations_in_the_small_cell": 349, "r2SCAN_relaxations_in_the_main_cell": 22, "HSE06_relaxations": 14}, "host_crystal": {"lattice": "relaxed in r²SCAN", "primitive_cell_Å": ["3.1830 0.0000 0.0000", "-1.5915 2.7566 0.0000", "0.0000 0.0000 5.1833"], "atoms_Å": ["Ga 0.0000 1.8377 0.0001", "Ga 1.5915 0.9189 2.5917", "N 0.0000 1.8377 1.9530", "N 1.5915 0.9189 4.5447"], "static_permittivity_in_r2SCAN_xx_yy_zz": [9.6, 9.6, 10.6], "supercells": {"small": {"atoms": 72, "nearest_image_Å": 9.9}, "main": {"atoms": 156, "nearest_image_Å": 12.6, "matrix": [[3, -1, 1], [-2, -3, 2], [1, -2, -2]], "k_point": [0.23, 0.27, 0.25]}, "large": {"atoms": 312, "nearest_image_Å": 16.4}}}, "run_times": ["search of many r²SCAN relaxations, four at a time, in the small cell, 9 runs (72 atoms): 627 to 2,180 s each on 16 vCPUs (AMD EPYC).", "r²SCAN relaxation, in the main cell, 27 runs: 49 to 818 s each on 8 vCPUs (AMD EPYC, Intel Xeon).", "HSE06 band edges, in the primitive cell (4 atoms): 11 s on 32 vCPUs (AMD EPYC).", "r²SCAN band edges, in the primitive cell, 2 runs (4 atoms): 6 to 9 s each on 32 vCPUs (AMD EPYC).", "HSE06 relaxation, in the main cell, 15 runs: 6 to 22 s each on one H100.", "r²SCAN relaxation, in the large cell: 58 s on 32 vCPUs (AMD EPYC).", "r²SCAN relaxation, in the large cell, 4 runs: 8 to 11 s each on one H100."]}